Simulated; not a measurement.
{"formula": "Li4FeAsO6", "space_group": "C2", "property": "refractive index and optical absorption", "method": {"name": "r²SCAN+U by independent particles, moved to HSE06's gap, without excitons, local fields, phonons or spin–orbit coupling", "program": "dft", "known_error": "We have no test on magnets, and in our tests on 54 other crystals with direct gaps over 1.2 eV, it missed the refractive index measured below the gap by 3% on average."}, "notes": ["In a magnet one shift for all transitions is crude, and those within an ion's own shell, which colour many such crystals, are missing.", "The onsets share the error of HSE06's gap. In our tests on 44 magnetic insulators of 3d metals, HSE06 missed the measured gap, mostly an edge of absorption, by 0.7 eV on average, and was usually too wide.", "The remaining notes are on the crystal's structure and ground state.", "In our tests on oxides, the gap in r²SCAN with a U missed measured ones by 0.5 eV on average, and was about as often too wide as too narrow.", "r²SCAN+U can choose the wrong magnetic order, or give one to a crystal that really has none."], "structure": {"cell": {"a": 5.026, "b": 8.692, "c": 5.044, "beta": 109.71}, "sites": [["Li", "2a", 0, 0, 0], ["Li", "2a", 0, 0.3254, 0], ["Li", "2a", 0, 0.6482, 0], ["Li", "2b", 0, 0.1599, 0.5], ["Fe", "2b", 0, 0.8261, 0.5], ["As", "2b", 0, 0.4922, 0.5], ["O", "4c", 0.2164, 0.647, 0.727], ["O", "4c", 0.2273, 0.4872, 0.2804], ["O", "4c", 0.2352, 0.3454, 0.7259]], "relaxed_in": "r²SCAN+U (U = 2.5 eV on Fe)", "starting_structure": "a calculated one from the Open Quantum Materials Database"}, "values": {"refractive_index_at_long_wavelengths": 1.88, "electronic_permittivity": 3.54, "refractive_index_at_589_nm": 1.92, "refractive_index_at_589_nm_by_polarisation": {"perpendicular to the ab plane": 1.86, "at 11° from b": 1.95, "at 11° from a": 1.95}, "birefringence_at_long_wavelengths": 0.08, "birefringence_at_589_nm": 0.092, "abbe_number": 30, "onset_of_direct_absorption_at_1_per_μm_eV": 3.81, "onset_above_band_gap_eV": 0.19, "onset_of_direct_absorption_at_10_per_μm_eV": 4.79, "direct_absorption_at_589_nm_per_μm": 0, "efficiency_of_an_ideal_solar_cell_0.5_μm_thick_by_direct_absorption_percent": 0.3}, "ground_state": {"method": "r²SCAN+U", "program": "dft", "energy_above_hull_meV_per_atom": 72, "magnetic_order": "antiferromagnetic"}, "notes_on_the_results": {"notes": ["Every transition is moved up by 1.06 eV, which makes the least direct gap 3.67 eV, as in HSE06. The band gap in HSE06 is 3.63 eV, and without phonons nothing is absorbed between the two.", "The transition across r²SCAN+U's least direct gap is weak: its Kane energy 2|p|²/m is 0.01 eV, as a mean over polarisations. The first transition at that point whose mean Kane energy is 1 eV or more lies 2.51 eV higher.", "Some polarisation reaches 1 per μm at 3.79 eV, and at 3.91 eV all of them do, a spread of 0.12 eV. The first polarisation lies at 58° from a and the last at 32° from c, 85° apart.", "Up to 11 eV, the mean ε₂, smoothed by 0.1 eV, has peaks of 0.35 at 4.0 eV, 1.9 at 5.1 eV, 3.9 at 6.0 eV and 1.9 at 8.9 eV."]}, "run_times": {"this_property": ["HSE06 single point with band energies (24 atoms, 32 k-points, bands at 5 k-points, spin-polarised): 64 s on 16 vCPUs (Intel Xeon).", "r²SCAN+U single point with independent-particle optics (24 atoms, 256 k-points, 143 bands, k·p interpolation between the k-points, spin-polarised): 2.9 min on 16 vCPUs (Intel Xeon).", "r²SCAN+U single point with independent-particle optics (24 atoms, 256 k-points, 1 k-point for the optics, 43 empty bands, spin-polarised): 39 s on 16 vCPUs (AMD EPYC).", "Together these used 73 vCPU-minutes."]}}